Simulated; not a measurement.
{"formula": "CsNa2MoF6", "space_group": "P2_1/c", "property": "magnetic ground state among collinear orders", "method": {"name": "r²SCAN+U (U = 2.7 eV on Mo)", "program": "dft", "known_error": "On oxides and halides with a U in our tests, it told rightly whether a magnet has a net moment or is an antiferromagnet in 158 of 184, missed measured ordered moments by 0.3 μB on average, and gave an order to 10 of 11 that really have none. Its competing phases and elements may have used any of our builds. Put on one zero, their energies agreed within 0.13 meV per atom in nine of ten, but about one magnetic run in fifty ended in another state."}, "notes": ["The moments are spins alone, and a site's is that within a sphere whose radius is about 0.4 of its atom's shortest bond. That holds only a third to three quarters of a 4d or 5d ion's spin.", "A label such as F1 counts that element's sites, in the structure's order.", "The gap in r²SCAN+U may be too narrow, but a U on Mo or W can also open a gap in a crystal that is really a metal."], "caution": "Some of these results are doubtful; see the notes after them.", "values": {"magnetic_order": "ferromagnetic", "kind_of_order_is_decided_in_this_method": false, "net_moment_μB_per_formula_unit": 3.0, "magnetisation_T": 0.21, "site_moments_μB": {"Mo": 1.73, "F1": 0.03, "F2": 0.03}}, "structure": {"cell": {"a": 6.394, "b": 6.245, "c": 10.574, "beta": 126.53}, "sites": [["Cs", "2a", 0, 0, 0], ["Na", "4e", 0.3132, 0.034, 0.7894], ["Mo", "2d", 0.5, 0, 0.5], ["F", "4e", 0.1107, 0.5824, 0.8406], ["F", "4e", 0.4111, 0.1902, 0.015], ["F", "4e", 0.4854, 0.627, 0.1772]], "relaxed_in": "r²SCAN+U (U = 2.7 eV on Mo)", "starting_structure": "a calculated one from the Alexandria database"}, "ground_state": {"method": "r²SCAN+U", "program": "dft", "energy_above_hull_meV_per_atom": 59}, "notes_on_the_results": {"notes": ["The lowest orders that were compared lie within 1 meV per magnetic atom of each other, so in this method the crystal would order only below about 10 K, if at all, unless other pairs of spins couple more strongly.", "The magnetic order is undecided, since the lowest states are too close to rank with confidence. One of them has opposed spins and no net moment, and the values are for another.", "This is the lowest state found from nine collinear starts. The gap depends on the order: in r²SCAN+U and on the same k-points, another state, with opposed spins and no net moment, has a gap that is 0.05 eV wider."]}}